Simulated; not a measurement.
{"title": "AsH₂C(CH₃)₃(g) + CH₃* → AsHC(CH₃)₃* + CH₄(g), at a surface Ga atom on GaP(001)-2×4 with mixed dimers", "sort": "exchange with a surface group", "process": "epitaxy on GaP from the vapour, or its doping, pretreatment or contamination", "equation": "AsH₂C(CH₃)₃(g) + CH₃* → AsHC(CH₃)₃* + CH₄(g)", "surface": "GaP(001)-2×4 with mixed dimers: one Ga–P dimer on a whole layer of paired Ga atoms. It is clean but for the reacting site. The site is the two atoms of one dimer (Ga and P), of which the first bears CH₃ and the second H. The step takes place at the first of those two atoms. In the equation, * marks a group on the surface.", "molecules": ["tert-butylarsine"], "series": [{"series": "exchange with a surface group, as the reaction changes (crystal: GaP; face: (001)-2×4 with mixed dimers; cover of the other sites: none; other atom's group: H; at a surface Ga atom)", "what_changes": "the reaction", "here": "AsH₂C(CH₃)₃(g) + CH₃* → AsHC(CH₃)₃* + CH₄(g)"}, {"series": "exchange with a surface group, as the crystal changes (reaction: AsH₂C(CH₃)₃(g) + CH₃* → AsHC(CH₃)₃* + CH₄(g); face: (001)-2×4 with mixed dimers; cover of the other sites: none; other atom's group: H)", "what_changes": "the crystal", "here": "GaP, at a surface Ga atom"}, {"series": "exchange with a surface group, as the face changes (reaction: AsH₂C(CH₃)₃(g) + CH₃* → AsHC(CH₃)₃* + CH₄(g); crystal: GaP; cover of the other sites: none; other atom's group: H; at a surface Ga atom)", "what_changes": "the face", "here": "(001)-2×4 with mixed dimers"}], "method": {"slab": "The slab has 7 atomic layers, and was built at the bulk's r²SCAN+rVV10 lattice constants. Its lowest two layers are held, as is the underside's ending of H on three dangling bonds in four. The top's reconstruction and cover were chosen, and weren't tested against others. For this record DFT relaxed all but the 56 held atoms of the slab's 129 (Ga₅₀P₅₀CH₂₈), in a periodic cell of 15.38 by 15.38 Å at 90° (2.36 nm²) that is 27.5 Å high. Any DFT that went into making the slab beforehand, as for its lattice constants, was done in our DFT code, another plane-wave PAW code.", "dft": "Plane-wave PAW DFT in VASP 6.6.1, with a cutoff of 500 eV, the single k-point (0.25, 0.25), Gaussian smearing of 0.02 eV and a dipole correction. Each gas is one molecule in a box, at the same cutoff. The PAW datasets are VASP's As_d, C_GW_new, Ga_d, H_GW and P_h, whose projectors are applied in real space on slabs. Structures were converged on r²SCAN+rVV10's own forces, to 0.03 eV/Å unless a doubt says otherwise, by our optimiser, in which a learned potential only chooses the next point. Each energy is then a single point from a fresh start, with its total moment held at a whole number. Where a closed shell on a slab had orbitals that polarise easily, or a narrow gap, a start with opposed moments was tried too, and a triplet if that won, if the gap was narrow or, in r²SCAN+rVV10, if one atom had filled and empty levels close together. A molecule with a small gap was tried at other total moments. Other methods began from r²SCAN+rVV10's moments, and on a slab kept an open shell's total. The lowest state is given, and that search can miss a lower one. The values in HSE06-D3(BJ), rev-vdW-DF2 and RPBE are such single points on r²SCAN+rVV10's structures, and not those methods' own minima or saddles. RPBE has no dispersion term, so can put a state that dispersion binds, as it does a large adsorbed molecule, far too high. Short launches in RPBE start each run, seed its spins, and print the charges of r²SCAN+rVV10's orbitals, which they then hold still. Their energies and forces, of which VASP can warn, aren't used.", "search": "Paths were searched with the potential PET-MAD (PET-MAD-S 1.6, learned from r²SCAN without spin), with D3(BJ) added. From 1 choice of reacting atoms it relaxed 112 poses with the bonds half made, tried to climb from 16 of them to saddles, and drove the bonds from 10 other starts, and found 9 paths, repeats included. 4 of the lowest paths were then tried in DFT. The record gives one that runs downhill from the gas if there is one, and otherwise the lowest, preferring those without side reactions. Each saddle has a negative curvature in DFT, and was followed down on both sides. A lower path, or another reaction altogether, may exist. Any barrier between the gas and the path's start wasn't searched for in DFT.", "zero_point_terms": "They are harmonic, from the vibrations of 13 atoms at and around the reacting bonds, with all the others held. Each is for r²SCAN+rVV10's own states, and needn't suit a method whose value is between others. None is given for a value whose free molecule isn't wholly among those atoms. DFT's are from central differences of 0.03 Å, which soften the turning of an X–H, so that a free H₂'s or HF's reads up to about 200i cm⁻¹. "}, "known_errors": ["This sort of step hasn't been checked against measurements. Where 17 of our saddles' energies from the gas were set against experiments, mostly for small molecules on silicon and metals, r²SCAN+rVV10 was off by 0.38 eV on average (70% of their mean size), and too low in 16. On the same structures the error was 0.30 eV (55%) in rev-vdW-DF2, 0.28 eV (51%) in RPBE. These checks, and any counts of repeated searches, are from calculations in our DFT code, another code. On our DFT code's structures for 81 cases, VASP's barriers and energies differed from that code's by a mean 0.016 eV in r²SCAN+rVV10 (1.4% of their mean size), by 0.009 eV or less in HSE06-D3(BJ) and RPBE (under 1%), and by 0.031 eV in rev-vdW-DF2 (3%). In the 38 quickest of 64 cases that were repeated whole, r²SCAN+rVV10's values differed by a median 0.013 eV (1%). But three of those searches ended with another path or site, and had values up to fourfold, or 1.5 eV, apart.", "In 94 random steps of this kind, a second search with two to four times the tries found a path more than 0.1 eV lower, or one with no barrier, in 6, where barriers averaged 1.0 eV. Six slower ones hadn't ended, and neither search can find a mechanism that wasn't among its routes.", "In our DFT code, a finer k-mesh moved barriers and reaction energies by under 0.01 eV on average (under 1%), and by 0.17 eV at most.", "Energies are electronic ones, extrapolated to no smearing, with no zero-point, thermal or entropy terms and no spin–orbit coupling. They hold for this slab and coverage, and the slab's size wasn't varied for this case."], "doubts": ["Some of these results are doubtful; see the notes after them."], "reacting_bonds": {"site_and_mechanism": "the molecule's H atom bonds to the surface group's C atom, and the rest of the molecule stays on the surface", "bonds_to_form": ["H144–C126"], "bonds_to_break": ["As130–H144", "Ga2–C126"], "pairs_that_the_search_drew_together": ["As130–Ga2"]}, "outcome": "One saddle was found on the path.", "values": [{"quantity": "barrier", "definition": "The energy of the saddle less that of the adsorbed complex. The path itself starts 0.05 eV above the latter, and no barrier between those two was calculated.", "eV": {"r²SCAN+rVV10": 1.84, "HSE06-D3(BJ)": 1.95, "rev-vdW-DF2": 1.77, "RPBE": 1.68}, "agreement": "The slab's 3 methods with dispersion span 0.18 eV, or 10% of r²SCAN+rVV10's value.", "zero_point_term_to_add_eV": {"r²SCAN+rVV10": -0.09}}, {"quantity": "saddle's energy from the gas", "definition": "The energy of the saddle less that of the reactants apart. It's negative where the saddle lies below the gas's level.", "eV": {"r²SCAN+rVV10": 0.82, "HSE06-D3(BJ)": 0.75, "rev-vdW-DF2": 0.91, "RPBE": 1.62}, "agreement": "The slab's 3 methods with dispersion agree on the sign, and span 0.16 eV, or 20% of r²SCAN+rVV10's value. RPBE, without dispersion, has the same sign as r²SCAN+rVV10."}, {"quantity": "reverse barrier", "definition": "The energy of the saddle less that of the path's end.", "eV": {"r²SCAN+rVV10": 2.22, "HSE06-D3(BJ)": 2.28, "rev-vdW-DF2": 2.14, "RPBE": 1.98}, "agreement": "The slab's 3 methods with dispersion span 0.14 eV, or 6% of r²SCAN+rVV10's value.", "zero_point_term_to_add_eV": {"r²SCAN+rVV10": -0.13}}, {"quantity": "adsorption energy", "definition": "The energy of the adsorbed complex less that of the reactants apart. It's negative where the gas binds, before it reacts. Only places near the reacting sites were searched.", "eV": {"r²SCAN+rVV10": -1.02, "HSE06-D3(BJ)": -1.2, "rev-vdW-DF2": -0.86, "RPBE": -0.06}, "agreement": "The slab's 3 methods with dispersion agree on the sign, and span 0.34 eV, or 33% of r²SCAN+rVV10's value. RPBE, without dispersion, has the same sign as r²SCAN+rVV10."}, {"quantity": "reaction energy", "definition": "The energy of the products apart less that of the reactants apart. It's negative where the step releases energy. The surface after was relaxed from this path's end, and may not be in its lowest form.", "eV": {"r²SCAN+rVV10": -1.25, "HSE06-D3(BJ)": -1.37, "rev-vdW-DF2": -1.12, "RPBE": -0.41}, "agreement": "The slab's 3 methods with dispersion agree on the sign, and span 0.25 eV, or 20% of r²SCAN+rVV10's value. RPBE, without dispersion, has the same sign as r²SCAN+rVV10."}, {"quantity": "reaction energy before anything leaves", "definition": "The energy of the path's end less that of the reactants apart.", "eV": {"r²SCAN+rVV10": -1.4, "HSE06-D3(BJ)": -1.53, "rev-vdW-DF2": -1.23, "RPBE": -0.36}, "agreement": "The slab's 3 methods with dispersion agree on the sign, and span 0.30 eV, or 21% of r²SCAN+rVV10's value. RPBE, without dispersion, has the same sign as r²SCAN+rVV10."}, {"quantity": "desorption energy of what leaves", "definition": "The energy of the products apart less that of the path's end. It includes the surface's relaxation afterwards, and no barrier to it was searched for.", "eV": {"r²SCAN+rVV10": 0.15, "HSE06-D3(BJ)": 0.16, "rev-vdW-DF2": 0.11, "RPBE": -0.05}, "agreement": "The slab's 3 methods with dispersion agree on the sign, and span 0.05 eV, or 33% of r²SCAN+rVV10's value. RPBE, without dispersion, has the opposite sign to r²SCAN+rVV10.", "zero_point_term_to_add_eV": {"r²SCAN+rVV10": -0.01}}], "rate_constants": {"about": "log₁₀ of rates in s⁻¹ over one saddle at one site, by harmonic transition-state theory. Each takes its method's energies, and r²SCAN+rVV10's quantum vibrations of the atoms that the zero-point terms cover, with those under 50 cm⁻¹ raised to that. The spread is that of the methods with dispersion. It isn't the whole error, since tunnelling, other paths, anharmonic motion and the other atoms' entropy are left out. None is given where a barrier is too low for the theory, or from a molecule that the method binds by under 3kT. They haven't been checked against measurements, and aren't rates of growth or etching.", "tables": [{"of": "From the adsorbed complex over the saddle. The molecule can desorb instead, so this doesn't rank gases by how readily they react.", "rates": [{"celsius": 400, "log10_per_second": {"r²SCAN+rVV10": -1.1, "HSE06-D3(BJ)": -1.9, "rev-vdW-DF2": -0.5, "RPBE": null}, "spread_in_decades": 1.4}, {"celsius": 550, "log10_per_second": {"r²SCAN+rVV10": 1.3, "HSE06-D3(BJ)": 0.7, "rev-vdW-DF2": 1.8, "RPBE": null}, "spread_in_decades": 1.1}, {"celsius": 700, "log10_per_second": {"r²SCAN+rVV10": 3.0, "HSE06-D3(BJ)": 2.5, "rev-vdW-DF2": 3.4, "RPBE": null}, "spread_in_decades": 0.9}]}]}, "notes": ["HSE06-D3(BJ)'s exact exchange is on VASP's coarser grid (PRECFOCK = Fast). "], "states": {"about": "All of these are r²SCAN+rVV10's, unless a key names another method. An atom's number is its place in the cell, and a bonded neighbour is any atom within about 1.3 times the sum of the covalent radii, which at a saddle can be a mere contact. Energies count from the surface before the step, with any arriving gas far away. An imaginary wavenumber is from DFT's curvature along a direction that the optimiser's model gave, so its size is roughly a lower limit. Stiff vibrations are the harmonic ones above 1300 cm⁻¹, of the atoms around the reacting bonds alone. A slab's gap and edges are those of the whole thin slab at its k-points, surface states and underside included, so they aren't the material's own. Those points omit Γ, so they can overstate even the slab's gap, and serve only to compare states. Where a molecule has no bound empty level, its LUMO is a state of its box. The dipole is the whole cell's, and is positive where its positive end is on top. Bader's charges are from VASP's smooth valence density, in basins that critic2 found, and in tests lay up to 0.23 e from those of our DFT code (about 6% of Si's, and 10% of H's). ", "in_order": [{"state": "the surface before the step", "is": "a minimum", "lengths_Å": {"Ga2–C126": 1.98}, "stiff_vibrations_per_cm": [1441, 1444, 2386, 3020, 3114, 3114], "bonded_neighbours_Å": {"Ga2": "C126 1.98, Ga11 2.52, Ga10 2.53, P3 2.53", "C126": "H129 1.09, H128 1.09, H127 1.09, Ga2 1.98"}, "bader_charges_e": {"Ga2": 0.65, "C126": -0.3}, "gap_eV": {"r²SCAN+rVV10": 1.47, "HSE06-D3(BJ)": 1.93}, "band_edges_from_the_vacuum_eV": {"r²SCAN+rVV10": {"highest_filled": -4.82, "lowest_empty": -3.35}, "HSE06-D3(BJ)": {"highest_filled": -5.0, "lowest_empty": -3.07}}, "dipole_e_Å": -0.19}, {"state": "the arriving gas", "is": "a molecule of AsC₄H₁₁", "lengths_Å": {"As130–H144": 1.52}, "stiff_vibrations_per_cm": [2152, 2167], "bonded_neighbours_Å": {"As130": "H144 1.52, H145 1.52, C131 2.01", "H144": "As130 1.52"}, "bader_charges_e": {"As130": 0.71, "H144": -0.26}, "homo_lumo_gap_eV": {"r²SCAN+rVV10": 5.73, "HSE06-D3(BJ)": 5.98}}, {"state": "the adsorbed complex", "is": "a minimum off the path, the lowest that was found with the gas whole, which may lie at another site", "energy_eV": -1.02, "lengths_Å": {"As130–H144": 1.51, "As130–Ga16": 2.58, "H134–Ga13": 2.82}, "stiff_vibrations_per_cm": [1440, 1444, 2195, 2222, 2378, 3016, 3107, 3111], "bonded_neighbours_Å": {"Ga13": "P29 2.40, P33 2.43, Ga14 2.62", "Ga16": "P32 2.41, P36 2.42, As130 2.58, Ga15 2.59", "As130": "H144 1.51, H145 1.51, C131 2.00, Ga16 2.58", "H134": "C132 1.10", "H144": "As130 1.51"}, "bader_charges_e": {"Ga13": 0.49, "Ga16": 0.54, "As130": 0.68, "H134": 0.02, "H144": -0.22, "sum over the atoms from the gas": 0.15}, "gap_eV": {"r²SCAN+rVV10": 1.51, "HSE06-D3(BJ)": 1.97}, "dipole_e_Å": 0.38, "other_bonds_since_the_reactants": "Ga16–As130 formed"}, {"state": "the path's start", "is": "a minimum", "energy_eV": -0.97, "lengths_Å": {"H144–C126": 4.92, "As130–H144": 1.51, "Ga2–C126": 1.98, "As130–Ga2": 5.71}, "other_bonds_since_the_reactants": "Ga9–As130 formed"}, {"state": "the saddle", "is": "a saddle", "energy_eV": 0.82, "lengths_Å": {"H144–C126": 1.5, "As130–H144": 1.84, "Ga2–C126": 2.19, "As130–Ga2": 3.84}, "angles_deg": {"As130–H144–C126": 160, "Ga2–C126–H144": 77}, "imaginary_wavenumber_per_cm": 1228, "stiff_vibrations_per_cm": [1428, 1458, 2154, 2380, 2876, 3043, 3123], "bonded_neighbours_Å": {"Ga2": "C126 2.19, Ga10 2.47, Ga11 2.58, P3 2.51", "C126": "H127 1.09, H129 1.09, H128 1.11, Ga2 2.19", "As130": "H145 1.52, H144 1.84, C131 2.03, Ga9 2.58", "H144": "As130 1.84"}, "bader_charges_e": {"Ga2": 0.56, "C126": -0.41, "As130": 0.27, "H144": 0.15}, "gap_eV": {"r²SCAN+rVV10": 1.35, "HSE06-D3(BJ)": 1.74}, "dipole_e_Å": 0.27, "other_bonds_since_the_reactants": "Ga9–As130 formed"}, {"state": "the path's end", "is": "a minimum", "energy_eV": -1.4, "lengths_Å": {"H144–C126": 1.09, "As130–H144": 4.63, "Ga2–C126": 3.15, "As130–Ga2": 5.61}, "bonded_neighbours_Å": {"Ga2": "P3 2.50, Ga10 2.51, Ga11 2.51", "C126": "H127 1.09, H129 1.09, H144 1.09, H128 1.09", "As130": "H145 1.53, C131 2.02, Ga9 2.45", "H144": "C126 1.09"}, "bader_charges_e": {"Ga2": 0.37, "C126": -0.06, "As130": 0.22, "H144": -0.03}, "gap_eV": {"r²SCAN+rVV10": 1.41, "HSE06-D3(BJ)": 1.85}, "dipole_e_Å": -0.04, "other_bonds_since_the_reactants": "Ga9–As130 formed"}, {"state": "the surface after the step", "is": "a minimum", "lengths_Å": {"As130–Ga2": 5.62}, "stiff_vibrations_per_cm": [2130, 2389], "bonded_neighbours_Å": {"Ga2": "Ga10 2.51, Ga11 2.51, P3 2.51", "As130": "H145 1.53, C131 2.02, Ga9 2.45"}, "bader_charges_e": {"Ga2": 0.35, "As130": 0.23}, "gap_eV": {"r²SCAN+rVV10": 1.38, "HSE06-D3(BJ)": 1.82}, "band_edges_from_the_vacuum_eV": {"r²SCAN+rVV10": {"highest_filled": -4.78, "lowest_empty": -3.39}, "HSE06-D3(BJ)": {"highest_filled": -4.95, "lowest_empty": -3.13}}, "dipole_e_Å": -0.13, "other_bonds_since_the_reactants": "Ga9–As130 formed"}, {"state": "the leaving gas", "is": "a molecule of CH₄", "lengths_Å": {"H144–C126": 1.09}, "bonded_neighbours_Å": {"C126": "H128 1.09, H129 1.09, H127 1.09, H144 1.09", "H144": "C126 1.09"}, "bader_charges_e": {"C126": -0.01, "H144": 0.0}, "homo_lumo_gap_eV": {"r²SCAN+rVV10": 9.67, "HSE06-D3(BJ)": 10.15}}]}, "structures": {"about": "Positions in Å of the reacting groups and the atoms that hold them, with the vacuum along +z. The slab is periodic in its plane, so two bonded atoms may be printed a cell apart. The minima and saddles are r²SCAN+rVV10's.", "the path's start": "Ga2 7.68 6.45 15.27; P3 7.73 8.96 14.87; Ga9 3.11 5.79 13.61; Ga10 5.69 5.83 13.82; Ga11 9.69 5.84 13.84; C126 7.72 6.23 17.24; H127 7.72 5.16 17.48; H128 8.63 6.68 17.66; H129 6.85 6.70 17.70; As130 2.04 5.93 15.97; C131 0.20 6.42 16.58; C132 -0.07 7.82 16.04; H133 -1.10 8.11 16.30; H134 0.61 8.56 16.46; H135 0.01 7.85 14.95; C136 -0.74 5.40 15.97; H137 -1.78 5.66 16.21; H138 -0.64 5.37 14.88; H139 -0.56 4.39 16.35; C140 0.13 6.40 18.10; H141 -0.88 6.68 18.42; H142 0.35 5.41 18.51; H143 0.83 7.11 18.55; H144 2.87 6.87 16.82; H145 2.30 4.69 16.80", "the saddle": "Ga2 7.46 6.47 15.03; P3 7.69 8.96 14.85; Ga9 3.14 5.82 13.64; Ga10 5.63 5.79 13.51; Ga11 9.70 5.83 13.92; C126 6.92 6.34 17.15; H127 6.73 5.38 17.63; H128 8.03 6.45 17.19; H129 6.56 7.16 17.77; As130 3.82 5.93 16.13; C131 2.77 6.00 17.87; C132 2.36 7.46 18.07; H133 1.77 7.56 18.99; H134 3.23 8.11 18.15; H135 1.75 7.82 17.24; C136 1.54 5.11 17.71; H137 0.92 5.17 18.61; H138 0.93 5.42 16.86; H139 1.82 4.07 17.56; C140 3.65 5.52 19.01; H141 3.10 5.57 19.95; H142 3.98 4.49 18.86; H143 4.54 6.14 19.12; H144 5.60 6.29 16.46; H145 4.08 4.44 16.12", "the path's end": "Ga2 7.62 6.47 14.69; P3 7.72 8.97 14.82; Ga9 2.87 5.80 13.87; Ga10 5.40 5.79 13.75; Ga11 9.88 5.82 13.80; C126 7.58 6.17 17.82; H127 7.59 5.14 17.46; H128 8.44 6.71 17.43; H129 7.64 6.16 18.91; As130 2.23 6.17 16.21; C131 0.22 6.38 16.30; C132 -0.08 7.83 15.94; H133 -1.16 8.02 16.01; H134 0.43 8.53 16.62; H135 0.23 8.07 14.91; C136 -0.48 5.44 15.33; H137 -1.58 5.58 15.42; H138 -0.18 5.64 14.30; H139 -0.28 4.39 15.55; C140 -0.21 6.09 17.73; H141 -1.29 6.25 17.84; H142 0.00 5.06 18.01; H143 0.30 6.75 18.44; H144 6.65 6.65 17.52; H145 2.24 4.67 16.53"}, "notes_on_the_results": {"doubts": ["In the adsorbed complex, from which the barrier counts, the gas is bonded to Ga16 and not to the reacting site. By the saddle that hold has given way to Ga9–As130, and the value includes that change."]}, "run_times": ["relaxations with the learned potential PET-MAD and D3(BJ) (129 atoms): 109 s on 8 vCPUs (Intel Xeon).", "search for the step's paths with the learned potential PET-MAD and D3(BJ) (145 atoms): 2,313 s on 16 vCPUs (Intel Xeon).", "r²SCAN+rVV10 relaxation in VASP, with the learned potential PET-MAD choosing the steps, 5 runs (129 to 145 atoms): 1,788 to 3,075 s each on 32 vCPUs (AMD EPYC, Intel Xeon).", "r²SCAN+rVV10 single point in VASP, after a rough start in RPBE, 8 runs (129 to 145 atoms): 624 to 1,388 s each on 32 vCPUs (AMD EPYC, Intel Xeon).", "r²SCAN+rVV10 relaxation of a molecule in VASP, with the learned potential PET-MAD choosing the steps, 2 runs (5 to 16 atoms): 99 to 1,611 s each on 8 vCPUs (AMD EPYC, Intel Xeon).", "r²SCAN+rVV10 single point of a molecule in VASP, after a rough start in RPBE, 2 runs (5 to 16 atoms): 101 to 206 s each on 8 vCPUs (AMD EPYC, Intel Xeon).", "r²SCAN+rVV10 search for saddles and their ends in VASP, with the learned potential PET-MAD choosing the steps (145 atoms): 29,705 s on 32 vCPUs (AMD EPYC).", "rev-vdW-DF2 single point of a molecule in VASP, after a rough start in RPBE, 2 runs (5 to 16 atoms): 45 to 117 s each on 8 vCPUs (Intel Xeon).", "RPBE single point of a molecule in VASP, after a rough start in RPBE, 2 runs (5 to 16 atoms): 14 to 42 s each on 8 vCPUs (Intel Xeon).", "HSE06-D3(BJ) single point of a molecule in VASP, after a rough start in RPBE, 2 runs (5 to 16 atoms): 33 to 48 s each on 8 vCPUs (Intel Xeon).", "rev-vdW-DF2 single point in VASP, after a rough start in RPBE, 5 runs (129 to 145 atoms): 659 to 1,123 s each on 16 vCPUs (AMD EPYC, Intel Xeon).", "RPBE single point in VASP, after a rough start in RPBE, 5 runs (129 to 145 atoms): 522 to 1,046 s each on 16 vCPUs (AMD EPYC, Intel Xeon).", "HSE06-D3(BJ) single point in VASP, after a rough start in RPBE, 5 runs (129 to 145 atoms): 3,737 to 6,715 s each on 32 vCPUs (AMD EPYC, Intel Xeon).", "r²SCAN+rVV10 force constants by finite differences in VASP, 5 runs (129 to 145 atoms): 13,223 to 41,171 s each on 32 vCPUs (AMD EPYC).", "r²SCAN+rVV10 force constants by finite differences in VASP, 2 runs (5 to 16 atoms): 665 to 2,206 s each on 8 vCPUs (Intel Xeon)."]}